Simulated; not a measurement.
{"formula": "Sr2FeScAsO3", "space_group": "P4/nmm", "property": "magnetic ground state among collinear orders", "method": {"name": "r²SCAN", "program": "dft", "known_error": "On insulators without a U in our tests, it told rightly whether a magnet has a net moment or is an antiferromagnet in 124 of 135, missed measured ordered moments by 0.4 μB on average, and gave an order to 9 of 22 that really have none. Its competing phases and elements may have used any of our builds. Put on one zero, their energies agreed within 0.13 meV per atom in nine of ten, but about one magnetic run in fifty ended in another state."}, "notes": ["The moments are spins alone, and a site's is that within a sphere whose radius is about 0.4 of its atom's shortest bond.", "In square sheets of Fe in tetrahedra, r²SCAN gives moments that are too large, and often a gap. Real crystals with such sheets are mostly metals, with smaller moments or, as in FeSe and LiFeAs, no magnetic order."], "caution": "Some of these results are doubtful; see the notes after them.", "values": {"magnetic_order": "antiferromagnetic", "kind_of_order_is_decided_in_this_method": true, "net_moment_μB_per_formula_unit": 0.0, "site_moments_μB": {"Fe": [2.94, -2.94]}, "list_of_orders": [{"order": "spins opposed in half of the Fe–Fe pairs at 2.86 Å, all at 4.04 Å and all at 16.11 Å", "energy_meV_per_magnetic_atom": -293}, {"order": "the ground state's order (spins opposed in half of the Fe–Fe pairs at 2.86 Å, all at 4.04 Å and none at 16.11 Å)", "energy_meV_per_magnetic_atom": -293}, {"order": "spins opposed in half of the Fe–Fe pairs at 2.86 Å, half at 4.04 Å and none at 16.11 Å", "energy_meV_per_magnetic_atom": -158}, {"order": "spins opposed in half of the Fe–Fe pairs at 2.86 Å, half at 4.04 Å and all at 16.11 Å", "energy_meV_per_magnetic_atom": -158}, {"order": "spins opposed in all of the Fe–Fe pairs at 2.86 Å, none at 4.04 Å and all at 16.11 Å", "energy_meV_per_magnetic_atom": -55}, {"order": "parallel spins", "energy_meV_per_magnetic_atom": 0}]}, "structure": {"origin_choice": 2, "cell": {"a": 4.063, "c": 15.862}, "sites": [["Sr", "2c", 0.25, 0.25, 0.191], ["Sr", "2c", 0.25, 0.25, 0.4147], ["Fe", "2a", 0.75, 0.25, 0], ["Sc", "2c", 0.25, 0.25, 0.6907], ["As", "2c", 0.25, 0.25, 0.9126], ["O", "2c", 0.25, 0.25, 0.5661], ["O", "4f", 0.75, 0.25, 0.2889]], "relaxed_in": "r²SCAN", "starting_structure": "a calculated one from the Materials Project"}, "ground_state": {"method": "r²SCAN", "program": "dft", "energy_above_hull_meV_per_atom": 0}, "notes_on_the_results": {"notes": ["By their coarse meshes of k-points, the list's energies can be several meV off.", "Spins are opposed in half of the Fe–Fe pairs at 2.87 Å and in all at 4.06 Å. The spins form alternating (110) layers, 2.9 Å apart.", "This is the lowest state found from ten collinear starts. The list's distances and energies, per Fe, are from rougher runs with fewer k-points, on the structure relaxed from parallel spins. With the two compared states relaxed and with the full k-points, this state lies 324 meV per Fe below parallel spins. The list leaves out further states, from −97 up. In the list, the states at −158, −55 and 0 are metals.", "In its magnetic order, a distortion strains the crystal by up to 0.5%, which is averaged out in the structure that is given."]}}